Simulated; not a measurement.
{"formula": "TlInS2", "space_group": "R-3m", "property": "Seebeck coefficient against doping and temperature", "of": {"carriers": "electrons"}, "method": {"name": "Boltzmann equation at a constant relaxation time, on HSE06's bands with spin–orbit coupling, as our own script fitted them to its levels and r²SCAN's", "program": "The DFT code and BoltzTraP2 26.3.1", "known_error": "In our tests on 16 doped crystals with gaps under 1 eV in r²SCAN, it missed 66 measured coefficients by 20 μV/K in the median, and nine in ten by under 70."}, "notes": ["BoltzTraP2 interpolated the bands from 387 k-points that symmetry leaves distinct, and misses further points near the edges by about 1 meV.", "Each mass is that of one parabolic band with as many electrons and the same conductivity or Seebeck coefficient.", "The values without an axis are for grains of all orientations side by side.", "While one sign of carrier conducts, the coefficient depends on how the relaxation time changes with energy, and not on its length. The second set of values has scattering in proportion to the density of states, which in doped crystals missed measurements by more, nearly always falling short, and sometimes had the wrong sign.", "The highest power factor is sought among the dopings of 10¹⁷ to 10²¹ per cm³ that give the coefficient the carriers' own sign, and leave the Fermi level within 0.5 eV of the gap.", "Doping only moves the Fermi level in the static crystal's bands, which is crude at 10²¹ per cm³. Phonon drag and polarons are left out, and whether the crystal can be so doped or so heated isn't calculated.", "The remaining notes are on the crystal's structure and ground state.", "The measured crystal that matches it was made under high pressure, and may be only metastable at normal pressure."], "caution": "Some of these results are doubtful; see the notes after them.", "values": {"net_doping_per_cm3": [1e+18, 1e+19, 1e+20, 1e+21], "seebeck_coefficient_microvolt_per_K": {"300 K": [-500, -304, -129, -31], "600 K": [-591, -394, -204, -61], "900 K": [-640, -446, -253, -90]}, "seebeck_coefficient_with_scattering_by_density_of_states_microvolt_per_K": {"300 K": [-446, -253, -91, -7], "600 K": [-537, -340, -155, -16], "900 K": [-581, -389, -197, -32]}, "seebeck_coefficient_by_axis_microvolt_per_K": {"a": {"300 K": [-500, -305, -130, -35], "600 K": [-593, -396, -207, -70], "900 K": [-649, -453, -260, -104]}, "c": {"300 K": [-500, -304, -128, -27], "600 K": [-589, -391, -201, -49], "900 K": [-630, -439, -244, -71]}}, "conductivity_over_relaxation_time_1e18_per_ohm_m_s": {"300 K": [0.094, 0.94, 9.1, 71], "600 K": [0.088, 0.87, 8.5, 67], "900 K": [0.08, 0.8, 7.8, 61]}, "conductivity_over_relaxation_time_by_axis_1e18_per_ohm_m_s": {"a": {"300 K": [0.073, 0.73, 7.0, 58], "600 K": [0.069, 0.68, 6.7, 56], "900 K": [0.064, 0.64, 6.2, 52]}, "c": {"300 K": [0.14, 1.4, 13, 97], "600 K": [0.13, 1.3, 12, 89], "900 K": [0.11, 1.1, 11, 78]}}, "undoped_seebeck_coefficient_microvolt_per_K": {"600 K": -147, "900 K": -120}, "undoped_seebeck_coefficient_with_scattering_by_density_of_states_microvolt_per_K": {"600 K": 127, "900 K": 110}, "undoped_seebeck_coefficient_by_axis_microvolt_per_K": {"a": {"600 K": -719, "900 K": -469}, "c": {"600 K": 177, "900 K": 101}}, "undoped_conductivity_over_relaxation_time_1e18_per_ohm_m_s": {"600 K": 9e-05, "900 K": 0.0077}, "undoped_conductivity_over_relaxation_time_by_axis_1e18_per_ohm_m_s": {"a": {"600 K": 4.9e-05, "900 K": 0.0045}, "c": {"600 K": 0.00017, "900 K": 0.014}}, "undoped_carriers_of_each_sign_per_cm3": {"600 K": 570000000000000.0, "900 K": 5.3e+16}, "fermi_level_above_the_conduction_band_bottom_eV": {"300 K": [-0.08, -0.02, 0.06, 0.3], "600 K": [-0.23, -0.11, 0.03, 0.29], "900 K": [-0.39, -0.21, -0.02, 0.26]}, "conductivity_mass_in_electron_masses": {"300 K": [0.3, 0.3, 0.31, 0.4], "600 K": [0.32, 0.32, 0.33, 0.42], "900 K": [0.35, 0.35, 0.36, 0.46]}, "seebeck_mass_in_electron_masses": {"300 K": [1.1, 1.1, 1.1, 1.0], "600 K": [1.1, 1.1, 1.1, 1.0], "900 K": [1.1, 1.1, 1.1, 1.1]}, "highest_power_factor_over_relaxation_time_1e10_W_per_m_K2_s": {"300 K": 15, "600 K": 39, "900 K": 62}, "doping_at_that_power_factor_per_cm3": {"300 K": 9e+19, "600 K": 2e+20, "900 K": 4e+20}, "seebeck_coefficient_at_that_power_factor_microvolt_per_K": {"300 K": -136, "600 K": -145, "900 K": -156}, "gap_of_these_bands_eV": 1.21}, "structure": {"cell": {"a": 3.871, "c": 22.428}, "sites": [["Tl", "3a", 0, 0, 0], ["In", "3b", 0, 0, 0.5], ["S", "6c", 0, 0, 0.2307]], "relaxed_in": "r²SCAN", "starting_structure": "a measured one from the Crystallography Open Database"}, "ground_state": {"method": "r²SCAN", "program": "dft", "energy_above_hull_meV_per_atom": 0, "magnetic_order": "none"}, "notes_on_the_results": {"notes": ["The bands are r²SCAN's, corrected by a fit to HSE06's own levels at 60 k-points. Near the edges the fit misses a point that is left out of it by about 1 meV, on average.", "The bands have a gap of 1.21 eV, against a gap of 0.90 eV in r²SCAN with spin–orbit coupling.", "Within 0.3 eV of their bottom, the conduction bands have minima at the zone-boundary point k = (0.5, 0, 0.5) (3 valleys) and at the zone-boundary point k = (0, 0.5, 1) (3 valleys). Here k is in the reciprocal axes of the conventional cell. Valleys with a barrier of under 15 meV between them count as one.", "The undoped values hang on the gap, and the coefficient above all on the assumption that electrons and holes have the same relaxation time. At 600 and 900 K the two sets disagree even in its sign, so the bands alone don't settle it. At 600 and 900 K they hold only for a perfect crystal, since a real one's defects can outnumber so few carriers. At 600 K the coefficient can be tens of μV/K off, since the sums count no state over 18 kT from the Fermi level. At 300 K the gap is too wide for the sums to give them.", "The remaining notes are on the crystal's structure and ground state.", "Without spin–orbit coupling, a narrow gap in r²SCAN of a compound of Sb, Te, Hg or Tl can be too wide as well as too narrow."]}, "run_times": {"this_property": ["r²SCAN+SOC single point with band energies, 4 runs (4 atoms, 242 k-points): from 9 s (bands at 12 k-points) to 13 s (bands at 50 k-points) on 4 vCPUs (AMD EPYC), summing to 40 s.", "r²SCAN+SOC single point with band energies, 3 runs (4 atoms, 242 k-points): from 8 s (bands at 141 k-points) to 8 s (bands at 65 k-points) on 16 vCPUs (AMD EPYC), summing to 24 s.", "Gaussian-process model of a hybrid's correction to the bands, 3 runs: 1 s each on 4 vCPUs (Intel Xeon), summing to 3 s.", "HSE06+SOC single point with band energies, 2 runs (4 atoms, 81 k-points, light settings): 30 s (bands at 20 k-points) and 44 s (bands at 28 k-points) on 16 vCPUs (AMD EPYC).", "BoltzTraP2, band interpolation and Boltzmann transport (4 atoms, 4 bands, 387 irreducible k-points): 18 s on 4 vCPUs (Intel Xeon).", "BoltzTraP2, band interpolation and search for valleys (4 atoms, 4 bands, 387 irreducible k-points): 15 s on 4 vCPUs (Intel Xeon).", "Together these used 31 vCPU-minutes."]}}